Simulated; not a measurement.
{"formula": "KPuO2(NO3)3", "space_group": "C2/c", "property": "electric field gradients and quadrupole couplings", "method": {"name": "r²SCAN+U (U = 1 eV on Pu)", "program": "dft", "known_error": "In our tests on 74 crystals, none a known magnet or with a U, 83 quadrupole couplings lay typically 10% from the measured ones, but small ones can be far off, and in four salts with nearly degenerate d orbitals Fe's Mössbauer splittings were mostly 1.6 to 3 times too large."}, "notes": ["The gradients are for atoms at rest. Vzz is the tensor's principal value of largest size. A coupling is the size of eQVzz/h, for the isotope's tabulated quadrupole moment Q (Stone, IAEA, INDC(NDS)-0833, 2021). A site's number counts its element's sites in the structure's order.", "Spin–orbit coupling is left out, which can move the gradients at and beside Pu. In our tests it moved some heavy elements' by next to nothing, and Bi's in Bi₂Se₃ by over half.", "The gradients are those of the magnetic state, whose order, uneven filling of the orbitals or slight distortion can give a site a gradient or an asymmetry that the structure's symmetry forbids. Where it makes a site's atoms differ, the largest is given. An NQR line leaves out the hyperfine field of that order, which would split it.", "The remaining notes are on the crystal's structure and ground state.", "r²SCAN+U can choose the wrong magnetic order, or give one to a crystal that really has none."], "caution": "Some of these results are doubtful; see the notes after them.", "structure": {"cell": {"a": 13.574, "b": 9.328, "c": 7.929, "beta": 116.43}, "sites": [["K", "4c", 0.25, 0.25, 0], ["Pu", "4e", 0, 0.2419, 0.25], ["N", "4e", 0, 0.5512, 0.25], ["N", "8f", 0.1613, 0.0833, 0.5687], ["O", "4e", 0, 0.6813, 0.25], ["O", "8f", 0.0716, 0.4785, 0.3847], ["O", "8f", 0.0947, 0.0213, 0.4175], ["O", "8f", 0.0963, 0.2424, 0.1623], ["O", "8f", 0.1495, 0.2183, 0.5747], ["O", "8f", 0.2314, 0.0177, 0.6992]], "relaxed_in": "r²SCAN+U (U = 1 eV on Pu)", "starting_structure": "a guess, made by putting other elements into another crystal's structure, and relaxing or resizing it with learned potentials"}, "values": {"sites": {"K": {"Vzz_1e21_V_per_m2": -1.04, "asymmetry": 0.28, "isotope": "39K", "quadrupole_coupling_size_MHz": 1.52, "highest_NQR_line_MHz": 0.771}, "Pu": {"Vzz_1e21_V_per_m2": null}, "N1": {"Vzz_1e21_V_per_m2": 0.72, "asymmetry": 0.39, "Vzz_axis": "at 90° to its shortest bond (to O)", "isotope": "14N", "quadrupole_coupling_size_MHz": 0.358, "highest_NQR_line_MHz": 0.304}, "N2": {"Vzz_1e21_V_per_m2": 0.71, "asymmetry": 0.38, "Vzz_axis": "at 89° to its shortest bond (to O)", "isotope": "14N", "quadrupole_coupling_size_MHz": 0.353, "highest_NQR_line_MHz": 0.299}, "O1": {"Vzz_1e21_V_per_m2": -20.4, "asymmetry": 0.9, "isotope": "17O", "quadrupole_coupling_size_MHz": 12.6, "highest_NQR_line_MHz": 3.39}, "O2": {"Vzz_1e21_V_per_m2": 21.0, "asymmetry": 0.48, "isotope": "17O", "quadrupole_coupling_size_MHz": 13.0, "highest_NQR_line_MHz": 3.74}, "O3": {"Vzz_1e21_V_per_m2": 21.1, "asymmetry": 0.47, "isotope": "17O", "quadrupole_coupling_size_MHz": 13.1, "highest_NQR_line_MHz": 3.76}, "O4": {"Vzz_1e21_V_per_m2": 3.1, "asymmetry": 0.03, "isotope": "17O", "quadrupole_coupling_size_MHz": 1.92, "highest_NQR_line_MHz": 0.575}, "O5": {"Vzz_1e21_V_per_m2": 21.1, "asymmetry": 0.48, "isotope": "17O", "quadrupole_coupling_size_MHz": 13.1, "highest_NQR_line_MHz": 3.76}, "O6": {"Vzz_1e21_V_per_m2": -20.4, "asymmetry": 0.9, "isotope": "17O", "quadrupole_coupling_size_MHz": 12.6, "highest_NQR_line_MHz": 3.39}}}, "ground_state": {"method": "r²SCAN+U", "program": "dft", "energy_above_hull_meV_per_atom": 0, "magnetic_order": "ferromagnetic", "kind_of_order_is_decided_in_this_method": false}, "notes_on_the_results": {"notes": ["In 10²¹ V/m², Vzz comes out as +162 (asymmetry 0.00) at Pu. That isn't given as a value, since the f shell may be partly filled, and this calculation can't be relied on for which of its orbitals are filled.", "By Löwdin's projections, N1's p orbital along the axis of Vzz holds 0.98 electrons, and the two across it 1.07 each on average; N2's p orbital along the axis of Vzz holds 0.98 electrons, and the two across it 1.07 each on average. These counts move charge from anions to cations, so they compare only between sites with like neighbours, and to about 0.03 electron. In our tests an imbalance of under 0.2 electron followed the gradient poorly.", "Where the asymmetry is near 1, Vzz's sign and axis say little.", "The remaining notes are on the crystal's structure and ground state.", "The ground state's moments on plutonium are the spins alone, without the orbital moments that spin–orbit coupling brings. The real moments on plutonium, and their order, may be quite different, or they may vanish.", "The magnetic order is undecided, since the lowest states are too close to rank with confidence.", "The electrons with a U may settle in several states, and this is the lowest that a search found in this cell."]}, "run_times": {"this_property": ["r²SCAN+U single point with electric field gradients (32 atoms, 80 k-points, spin-polarised): 81 s on 16 vCPUs (Intel Xeon).", "r²SCAN+U single point (32 atoms, 80 k-points, spin-polarised): 68 s on 16 vCPUs (Intel Xeon).", "Together these used 40 vCPU-minutes."]}}